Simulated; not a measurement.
{"formula": "LaMg9Ga3", "space_group": "C2/m", "property": "optical response and colour of a metal", "method": {"name": "r²SCAN", "program": "dft", "known_error": "In our tests on 21 metals, its reflectance near 633 nm missed the measured one by 4 percentage points in the median, but by 19 to 28 in copper, TiN and AuAl₂, and in an earlier test by 38 in VN."}, "notes": ["The spectrum is that of independent particles, without local fields or spin–orbit coupling. The free electrons' damping isn't calculated, but taken as 0.1 eV. The transitions between bands are smeared by 0.1 eV, and their lifetimes, which would smooth peaks and dips, are left out.", "A reflectance is a flat surface's at normal incidence, and the colour is that of its mirror reflection in daylight. They and ε are means over polarisations. The film is free-standing and has that mean ε, and the sunlight is AM1.5G. The sphere is far smaller than the wavelength, and a value for a range is a mean over photon energy.", "r²SCAN misplaces the f levels of La, so the transitions from or to them are unreliable.", "The lowest plasmon is taken as the first energy at which ε₁ rises through zero with an ε₂ under 2, or under 5 if that zero is sharp. The strongest peak of energy loss can lie far higher. Over 8 eV ε₁ often grazes zero, so the plasmon can be many eV wide, and another zero could have counted. Its energy hasn't been tested against measurement."], "values": {"unscreened_plasma_energy_of_free_electrons_eV": 4.45, "least_unscreened_plasma_energy_over_polarisations_eV": 3.54, "polarisation_of_plasmon_and_onset": "in the direction in which the crystal conducts best", "lowest_plasmon_eV": 11.92, "interband_onset_eV": null, "reflectance_percent": {"450 nm": 73, "550 nm": 76, "633 nm": 76, "650 nm": 76}, "permittivity_at_633_nm": {"ε1": -22, "ε2": 25}, "interband_ε2": {"0.5 eV": 107, "0.75 eV": 76, "1 eV": 64, "1.25 eV": 51, "1.5 eV": 40, "2 eV": 23, "3 eV": 9.7, "5 eV": 2.6}, "plasmonic_quality_−ε1/ε2_at_633_nm": 0.87, "colour_CIELAB": {"L*": 90, "a*": -1, "b*": 2, "C*": 2}, "sunlight_absorbed_by_an_opaque_piece_percent": 24, "daylight_through_a_10_nm_film_percent": 18, "width_of_hyperbolic_range_eV": 0.0, "absorption_of_a_small_sphere_in_water_um2_per_um3": {"400 to 700 nm": 11, "700 to 1350 nm": 2.5}, "mean_interband_ε2_from_800_to_2500_nm": 64}, "structure": {"cell": {"a": 5.707, "b": 13.971, "c": 7.583, "beta": 111.76}, "sites": [["La", "2a", 0, 0, 0], ["Mg", "2c", 0, 0, 0.5], ["Mg", "8j", 0.1027, 0.39, 0.2125], ["Mg", "8j", 0.1741, 0.1778, 0.3465], ["Ga", "2d", 0, 0.5, 0.5], ["Ga", "4e", 0.25, 0.25, 0]], "relaxed_in": "r²SCAN", "starting_structure": "a calculated one from the Alexandria database"}, "ground_state": {"method": "r²SCAN", "program": "dft", "energy_above_hull_meV_per_atom": 52, "magnetic_order": "none"}, "notes_on_the_results": {"notes": ["The free electrons' plasma energy is 4.45 eV (5.6 at 7° from a, 3.9 nearly perpendicular to the ab plane and 3.5 along b). The plasmon is given for light polarised in the direction in which the crystal conducts best. With the transitions between bands, the lowest plasmon lies at 11.92 eV, where that polarisation's ε₁ rises through zero and ε₂, with the free electrons' part, is 0.10.", "For light polarised in the direction in which the crystal conducts best, the ε₂ of the transitions between bands is already over 1 at 0.3 eV, the lowest energy that is looked at, so no onset is given. A clear window, in which it stays under 1 just above the plasmon, is looked for only where the plasmon lies under 5 eV.", "At 633 nm, depending on the polarisation, the reflectance runs from 74 to 77%, a contrast of 3 points.", "The absorption of a small sphere of it in water has no strong, clear peak between 0.5 and 5 eV, but rises to 133 μm² per μm³ by 5 eV. The sphere's plasmon needs ε₁ near −3.5 and a small ε₂."]}, "run_times": {"this_property": ["r²SCAN single point with independent-particle optics (13 atoms, 240 k-points, 164 bands, k·p interpolation between the k-points): 73 s on 16 vCPUs (AMD EPYC)."]}}